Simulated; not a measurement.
{"formula": "ScNiRhCu", "space_group": "Pmmm", "property": "plasma frequency and Fermi velocity", "method": {"name": "r²SCAN", "program": "The DFT code and BoltzTraP2 26.3.1", "known_error": "In our tests on 28 metals, its plasma frequencies missed the measured ones by 13% in the median and were mostly too high, most of all in the magnets Fe and FeSn, at 1.7 and 2.6 times the measured."}, "notes": ["BoltzTraP2 interpolated the bands from 1458 irreducible k-points. The sums over the Fermi surface are at 300 K, without spin–orbit coupling. The plasma frequency is Drude's, unscreened. All electrons are taken to have one mean free path λ, which isn't calculated. Correlations that make electrons heavier are left out."], "structure": {"cell": {"a": 3.638, "b": 3.81, "c": 3.91}, "sites": [["Sc", "1a", 0, 0, 0], ["Ni", "1d", 0.5, 0, 0.5], ["Rh", "1f", 0.5, 0.5, 0], ["Cu", "1g", 0, 0.5, 0.5]], "relaxed_in": "r²SCAN", "starting_structure": "a calculated one from the Alexandria database"}, "values": {"plasma_frequency_eV": 4.28, "rms_fermi_velocity_1e5_m_per_s": 4.09, "resistivity_times_mean_free_path_1e-16_ohm_m2": 11.6, "lowest_plasma_frequency_eV": 3.79, "highest_plasma_frequency_eV": 4.72, "resistivity_times_mean_free_path_along_best_axis_1e-16_ohm_m2": 9.81, "resistivity_times_mean_free_path_along_worst_axis_1e-16_ohm_m2": 15.5}, "ground_state": {"method": "r²SCAN", "program": "dft", "energy_above_hull_meV_per_atom": 56, "magnetic_order": "none"}, "notes_on_the_results": {"notes": ["The plasma frequency is 4.72 eV along c, 4.28 along b and 3.79 along a, with a root mean square of 4.28. On their own k-mesh, these sums have 0.57 states per eV and atom at the Fermi level.", "The resistivity times λ is 9.81 × 10⁻¹⁶ Ω m² along c, 10.9 along b and 15.5 along a, with a harmonic mean of 11.6."]}, "run_times": {"this_property": ["r²SCAN single point with band energies, 4 runs (4 atoms, 784 k-points): from 12 s (bands at 320 k-points) to 17 s (bands at 595 k-points) on 4 vCPUs (AMD EPYC), summing to 56 s.", "r²SCAN single point with band energies (4 atoms, 784 k-points, bands at 1,458 k-points): 10 s on 16 vCPUs (AMD EPYC).", "BoltzTraP2, band interpolation and Boltzmann transport, 3 runs (4 atoms, 5 bands): from 8 s (225 irreducible k-points) to 17 s (1,458 irreducible k-points) on 4 vCPUs (AMD EPYC), summing to 35 s.", "Together these used 8.7 vCPU-minutes."]}}